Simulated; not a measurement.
{"material": "ZrO2 with Ga on 3.12% of the cation sites and V on 3.12% of the cation sites, stress-free", "series": ["ZrO2 with 1 Ga on cation sites and 1 X on cation sites, in a cell of 32 formula units, stress-free: the element X changes", "Fluorite oxides with 1 Ga on cation sites and 1 V on cation sites, in a cell of 32 formula units, stress-free: the host changes", "ZrO2 with 1 X on cation sites and 1 V on cation sites, in a cell of 32 formula units, stress-free: the element X changes", "ZrO2 with n Ga on cation sites and n V on cation sites, in a cell of 32 formula units, stress-free: the number n changes"], "method": "Plane-wave PAW DFT in our DFT code, with static nuclei, in a neutral periodic cell of 32 formula units, Zr30GaVO64. Structures were searched with the learned potential PET-MAD, which also proposed the steps, and relaxed on r²SCAN+rVV10's forces at the k-point (¼, ¼, ¼). Values in r²SCAN, PBEsol and LDA are each relaxed again in that functional, on its own lattice, and HSE06's are single points on the r²SCAN+rVV10 structures. Energies, gaps and charges are taken on four k-points that include Γ, after a search for lower electronic states, which also tries spin in the main method, and in the others if the gap is narrow. A gap is between the last filled and the first empty level there, a defect's included. The smooth cutoff is centred at 570 eV, or 510 eV in HSE06. The cell's edges are free and its angles held, but for the monoclinic phase's own. The polar phase's long axis is a, its polar and spacer layers alternate along b, and its polar axis is c. Space groups are those of the pure oxides. Each phase was tested for a plateau by relaxing its atoms further, towards 0.001 eV/Å, and then its cell if they moved, and any fall of over 0.5 meV per formula unit was kept. The cations are in one fixed quasi-random arrangement. Coordinations are Hoppe's effective ones, with their weighted bond lengths. The search for the tetragonal phase leans against forms in which Hf and Zr lose their eighth bond, and of two searches for a sevenfold phase, one that keeps it whole is preferred to one that half collapses. Two cells' levels are lined up by the mean electrostatic potential at their O atoms. There is no vibrational, surface or interface energy.", "known_errors": ["The checks against measurements give mean differences, for r²SCAN+rVV10 unless another method is named. Our marks were set beforehand. A value's is in brackets, and changes between compositions or stresses have to be within 50% of their size, with 80% going the right way.", "The polar phase's lattice constants, against measured ones of HfO2 with Ce, Y or Zr and of ZrO2: 0.6% off on 16 values (mark 1%). This met our marks.", "The HSE06 gap, against a film of Hf0.5Zr0.5O2: 6% too high on 1 value (mark 10%). This met our marks.", "The tetragonal phase's energy over the monoclinic's at 0 K, against the heats of that change in hot HfO2 and ZrO2: 28% too high on 2 values (mark 30%); the change is 98% off. This missed our marks.", "Whether the dopants with which one lab found a high remanent polarisation (Y, La, Sr, Ba, Nd, Sm and Er) favour polar over monoclinic HfO2, at 6.25%, more than those with a low one (Al, Ga, In, Mg, Co and Ni): 42 of 42 pairs go the right way. This met our marks. The order within either group wasn't tested.", "Which way HfO2's phases move with more Y, Sr, Ba, Mg or Ce, against experiment: 5 of 6 go the right way. This met our marks. The wrong one is Mg's.", "Other dopants weren't checked, nor the effects of vacancies or strain.", "VASP's r²SCAN+rVV10 differs by 6% on 23 energies (of 36 meV per formula unit on average).", "In undoped crystals, on 33 energies (of 47 meV per formula unit on average), the differences from the RPA are 6% for r²SCAN+rVV10, 33% for r²SCAN, 13% for PBEsol, 35% for LDA and 50% for HSE06.", "A doped cell's stress-free phases are searched twice, the second time harder. So a lower form may remain.", "Another quasi-random arrangement of the dopants changed 84 energies between phases by 24% on average, and 28 meV per formula unit at most."], "energy_over_the_polar_phase_meV_per_formula_unit": {"monoclinic (P2₁/c)": {"r²SCAN+rVV10": -30.0, "r²SCAN": -44.6, "PBEsol": -47.4, "LDA": -36.3, "HSE06": -57.4, "methods_agree_on_the_sign": "yes"}, "antipolar orthorhombic (Pbca)": {"r²SCAN+rVV10": 0.1, "r²SCAN": 8.4, "PBEsol": 0.2, "LDA": -6.3, "HSE06": 15.2, "methods_agree_on_the_sign": "no"}, "tetragonal (P4₂/nmc)": {"r²SCAN+rVV10": -9.2, "r²SCAN": -4.6, "PBEsol": -6.5, "LDA": -22.0, "HSE06": -4.3, "methods_agree_on_the_sign": "yes"}}, "lowest_of_these": {"r²SCAN+rVV10": "monoclinic", "r²SCAN": "monoclinic", "PBEsol": "monoclinic", "LDA": "monoclinic", "HSE06": "monoclinic"}, "r²SCAN+rVV10_over_the_polar_phase_in_two_other_quasi_random_arrangements_searched_once_meV_per_formula_unit": [{"monoclinic": -38.5, "antipolar": -9.3, "tetragonal": -7.1}, {"monoclinic": -24.9, "antipolar": 4.0, "tetragonal": -10.9}], "changes": {"from": "ZrO2, stress-free", "the monoclinic (P2₁/c) phase's energy over the polar phase's, in meV per formula unit": {"r²SCAN+rVV10": 4.2, "r²SCAN": 5.8, "PBEsol": 5.3, "LDA": 3.2, "HSE06": 5.3, "methods_agree_on_the_sign": "yes"}, "the antipolar orthorhombic (Pbca) phase's energy over the polar phase's, in meV per formula unit": {"r²SCAN+rVV10": 13.9, "r²SCAN": 18.4, "PBEsol": 11.4, "LDA": 6.9, "HSE06": 22.6, "methods_agree_on_the_sign": "yes"}, "the tetragonal (P4₂/nmc) phase's energy over the polar phase's, in meV per formula unit": {"r²SCAN+rVV10": -36.0, "r²SCAN": -35.0, "PBEsol": -32.5, "LDA": -32.1, "HSE06": -36.0, "methods_agree_on_the_sign": "yes"}, "the polar phase's gap, in eV": {"r²SCAN+rVV10": -2.33, "r²SCAN": -2.25, "PBEsol": -2.09, "LDA": -2.18, "HSE06": -2.29, "methods_agree_on_the_sign": "yes"}, "the polar phase's last filled and first empty levels, in eV": {"HSE06": [0.08, -2.21]}}, "phases": {"polar orthorhombic (Pca2₁)": {"search": "PET-MAD relaxed 51 starts, of which 51 kept this phase, and r²SCAN+rVV10 refined 2.", "r²SCAN+rVV10": {"a_b_c_A": [5.288, 5.047, 5.073], "volume_per_cation_site_A3": 33.86, "by_element": {"Ga": {"coordination": 5.0, "bond_A": 1.99, "bader_charge_e": 2.01}, "Zr": {"coordination": 6.5, "bond_A": 2.137, "bader_charge_e": 2.69}, "V": {"coordination": 4.8, "bond_A": 1.841, "bader_charge_e": 2.36}, "O": {"coordination": 3.2, "bond_A": 2.117, "bader_charge_e": -1.33}}, "mean_anion_shifts_from_fluorite_A": {"tetragonal_along_a": 0.381, "polar_along_c": 0.248, "antipolar_along_c": 0.258}, "rms_shift_from_the_pure_phase_A": 0.13}, "r²SCAN": {"a_b_c_A": [5.31, 5.059, 5.087]}, "PBEsol": {"a_b_c_A": [5.271, 5.038, 5.062]}, "LDA": {"a_b_c_A": [5.221, 5.003, 5.022]}, "gap_eV": {"r²SCAN+rVV10": 2.07, "r²SCAN": 2.15, "PBEsol": 1.78, "LDA": 1.72, "HSE06": 3.23}}, "monoclinic (P2₁/c)": {"search": "PET-MAD relaxed 51 starts, of which 51 kept this phase, and r²SCAN+rVV10 refined 2.", "r²SCAN+rVV10": {"a_b_c_A": [5.333, 5.126, 5.174], "angles_deg": [90.0, 90.0, 98.9], "volume_per_cation_site_A3": 34.94, "by_element": {"Ga": {"coordination": 5.6, "bond_A": 2.012, "bader_charge_e": 2.02}, "Zr": {"coordination": 6.6, "bond_A": 2.135, "bader_charge_e": 2.68}, "V": {"coordination": 4.3, "bond_A": 1.818, "bader_charge_e": 2.36}, "O": {"coordination": 3.3, "bond_A": 2.116, "bader_charge_e": -1.33}}}, "r²SCAN": {"a_b_c_A": [5.36, 5.145, 5.173], "angles_deg": [90.0, 90.0, 99.0]}, "PBEsol": {"a_b_c_A": [5.316, 5.118, 5.169], "angles_deg": [90.0, 90.0, 99.3]}, "LDA": {"a_b_c_A": [5.24, 5.069, 5.151], "angles_deg": [90.0, 90.0, 99.3]}, "gap_eV": {"r²SCAN+rVV10": 2.11, "r²SCAN": 2.18, "PBEsol": 1.82, "LDA": 1.73, "HSE06": 3.24}, "last_filled_and_first_empty_levels'_shifts_from_the_polar_phase_eV": {"HSE06": [0.03, 0.04]}}, "antipolar orthorhombic (Pbca)": {"search": "PET-MAD relaxed 51 starts, of which 51 kept this phase, and r²SCAN+rVV10 refined 2.", "r²SCAN+rVV10": {"a_b_c_A": [5.236, 5.016, 5.069], "volume_per_cation_site_A3": 33.29, "by_element": {"Ga": {"coordination": 5.7, "bond_A": 2.038, "bader_charge_e": 2.02}, "Zr": {"coordination": 6.8, "bond_A": 2.146, "bader_charge_e": 2.69}, "V": {"coordination": 5.0, "bond_A": 1.904, "bader_charge_e": 2.33}, "O": {"coordination": 3.4, "bond_A": 2.129, "bader_charge_e": -1.33}}}, "r²SCAN": {"a_b_c_A": [5.246, 5.031, 5.085]}, "PBEsol": {"a_b_c_A": [5.226, 5.007, 5.059]}, "LDA": {"a_b_c_A": [5.187, 4.971, 5.016]}, "gap_eV": {"r²SCAN+rVV10": 2.07, "r²SCAN": 2.06, "PBEsol": 1.84, "LDA": 1.85, "HSE06": 3.2}, "last_filled_and_first_empty_levels'_shifts_from_the_polar_phase_eV": {"HSE06": [-0.12, -0.15]}}, "tetragonal (P4₂/nmc)": {"search": "PET-MAD relaxed 51 starts, of which 51 kept this phase, and r²SCAN+rVV10 refined 2.", "r²SCAN+rVV10": {"a_b_c_A": [5.201, 5.073, 5.078], "volume_per_cation_site_A3": 33.49, "by_element": {"Ga": {"coordination": 4.1, "bond_A": 1.909, "bader_charge_e": 1.99}, "Zr": {"coordination": 6.6, "bond_A": 2.146, "bader_charge_e": 2.7}, "V": {"coordination": 4.0, "bond_A": 1.745, "bader_charge_e": 2.32}, "O": {"coordination": 3.1, "bond_A": 2.113, "bader_charge_e": -1.33}}, "rms_shift_from_the_pure_phase_A": 0.16, "share_of_Hf_and_Zr_with_eight_bonds_of_those_that_vacancies_allow": 1}, "r²SCAN": {"a_b_c_A": [5.227, 5.084, 5.087]}, "PBEsol": {"a_b_c_A": [5.178, 5.061, 5.068]}, "LDA": {"a_b_c_A": [5.099, 5.023, 5.038]}, "gap_eV": {"r²SCAN+rVV10": 2.79, "r²SCAN": 2.8, "PBEsol": 2.5, "LDA": 2.49, "HSE06": 3.96}, "last_filled_and_first_empty_levels'_shifts_from_the_polar_phase_eV": {"HSE06": [-0.17, 0.56]}}, "non-polar orthorhombic (Pbcn)": {"search": "PET-MAD relaxed 51 starts, of which 51 kept this phase, and r²SCAN+rVV10 refined 2.", "not_found": "In r²SCAN+rVV10 it relaxed to a structure nearer to the tetragonal phase. It ended 0.16 Å rms from the pure tetragonal phase, with 0 atoms over 0.7 Å from its sites, and 6% of the way to the antipolar phase. That end lies at -9.2 meV per formula unit from the polar phase."}}, "r²SCAN+rVV10_structure_of_the_polar_phase": {"cell_A": [[10.577, 0.0, 0.0], [0.0, 10.095, 0.0], [0.0, 0.0, 10.146]], "fractional_positions": {"Ga": "0.0226 0.9964 0.0066", "Zr": "0.0158 0.0094 0.5001; 0.9858 0.2374 0.2449; 0.9848 0.2387 0.7544; 0.0181 0.5093 0.0047; 0.0067 0.5085 0.5044; 0.9889 0.7471 0.2536; 0.9850 0.7478 0.7557; 0.2358 0.0118 0.2481; 0.2320 0.0008 0.7553; 0.2598 0.2413 0.9948; 0.2660 0.2367 0.5034; 0.2322 0.5091 0.7479; 0.2696 0.7408 0.0011; 0.2600 0.7378 0.4922; 0.5106 0.0100 0.9998; 0.5140 0.0057 0.4977; 0.4936 0.2459 0.2546; 0.4834 0.2442 0.7493; 0.5182 0.5120 0.9943; 0.5160 0.5053 0.4980; 0.4886 0.7444 0.2454; 0.4817 0.7416 0.7426; 0.7391 0.0095 0.2436; 0.7323 0.0103 0.7497; 0.7655 0.2432 0.9968; 0.7680 0.2421 0.4988; 0.7386 0.5092 0.2486; 0.7368 0.5119 0.7496; 0.7687 0.7499 0.9995; 0.7627 0.7455 0.5003", "V": "0.2193 0.4964 0.2640", "O": "0.1447 0.1577 0.1366; 0.1156 0.1462 0.3813; 0.1374 0.1423 0.6326; 0.1028 0.1337 0.8873; 0.0688 0.4149 0.1889; 0.1838 0.4114 0.4169; 0.0688 0.4055 0.6730; 0.1796 0.4061 0.9237; 0.1572 0.6301 0.1403; 0.1058 0.6398 0.3812; 0.1338 0.6442 0.6285; 0.1141 0.6446 0.8831; 0.0716 0.9092 0.1710; 0.1790 0.9052 0.4188; 0.0671 0.9077 0.6730; 0.1801 0.9043 0.9272; 0.3886 0.1281 0.1257; 0.3656 0.1059 0.3754; 0.3858 0.1078 0.6244; 0.3572 0.1112 0.8744; 0.3101 0.3814 0.1881; 0.4312 0.3390 0.4302; 0.3169 0.3439 0.6752; 0.4284 0.3455 0.9287; 0.4079 0.6304 0.1064; 0.3455 0.6018 0.3509; 0.3822 0.6057 0.6122; 0.3641 0.6084 0.8660; 0.3254 0.8559 0.1682; 0.4294 0.8364 0.4256; 0.3147 0.8408 0.6700; 0.4286 0.8496 0.9144; 0.6399 0.1456 0.1250; 0.6159 0.1425 0.3737; 0.6351 0.1451 0.6238; 0.6044 0.1433 0.8757; 0.5669 0.4103 0.1750; 0.6804 0.4047 0.4226; 0.5676 0.4108 0.6767; 0.6837 0.4100 0.9231; 0.6481 0.6423 0.1239; 0.6091 0.6400 0.3730; 0.6345 0.6426 0.6221; 0.6147 0.6491 0.8717; 0.5701 0.9111 0.1736; 0.6804 0.9085 0.4224; 0.5666 0.9074 0.6719; 0.6794 0.9135 0.9287; 0.8957 0.1026 0.1106; 0.8666 0.1082 0.3685; 0.8867 0.1086 0.6202; 0.8484 0.1255 0.8609; 0.8222 0.3419 0.1751; 0.9331 0.3427 0.4237; 0.8205 0.3482 0.6711; 0.9338 0.3487 0.9278; 0.8964 0.6127 0.1285; 0.8590 0.6093 0.3782; 0.8851 0.6120 0.6285; 0.8652 0.6129 0.8783; 0.8198 0.8418 0.1803; 0.9305 0.8446 0.4274; 0.8163 0.8439 0.6777; 0.9308 0.8567 0.9263"}}, "run_times": ["one phase's search with PET-MAD, and its r²SCAN+rVV10 relaxations in our DFT code, 20 runs (96 atoms): 117 to 504 s each on 8 vCPUs (AMD EPYC 9755, Intel Xeon).", "tighter r²SCAN+rVV10 relaxations of the phases in our DFT code, 12 runs (96 atoms): 47 to 88 s each on 8 vCPUs (AMD EPYC 9755).", "r²SCAN+rVV10 single points in our DFT code, with a search for lower electronic states and Bader charges (96 atoms): 1,889 s on 8 vCPUs (AMD EPYC 9755).", "the phases, bands and saddle relaxed again in r²SCAN, in our DFT code, with steps from PET-MAD (96 atoms): 1,921 s on 8 vCPUs (AMD EPYC 9755).", "tighter r²SCAN relaxations of the phases in our DFT code (96 atoms): 320 s on 8 vCPUs (AMD EPYC 9755).", "r²SCAN single points in our DFT code, with a search for lower electronic states (96 atoms): 657 s on 8 vCPUs (AMD EPYC 9755).", "the phases, bands and saddle relaxed again in PBEsol, in our DFT code, with steps from PET-MAD (96 atoms): 1,030 s on 8 vCPUs (AMD EPYC 9755).", "tighter PBEsol relaxations of the phases in our DFT code (96 atoms): 188 s on 8 vCPUs (AMD EPYC 9755).", "PBEsol single points in our DFT code, with a search for lower electronic states (96 atoms): 159 s on 8 vCPUs (AMD EPYC 9755).", "the phases, bands and saddle relaxed again in LDA, in our DFT code, with steps from PET-MAD (96 atoms): 1,313 s on 8 vCPUs (AMD EPYC 9755).", "tighter LDA relaxations of the phases in our DFT code (96 atoms): 120 s on 8 vCPUs (AMD EPYC 9755).", "LDA single points in our DFT code, with a search for lower electronic states (96 atoms): 142 s on 8 vCPUs (AMD EPYC 9755).", "HSE06 single points in our DFT code, with a search for lower electronic states (96 atoms): 56 s on one H100.", "r²SCAN+rVV10 single points in our DFT code, with a search for lower electronic states, 2 runs (96 atoms): 194 to 259 s each on 8 vCPUs (AMD EPYC 9755)."]}